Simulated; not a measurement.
{"formula": "Y8PtAs3Te4", "space_group": "R-3m", "property": "relaxed structure and formation energy", "method": {"name": "r²SCAN+rVV10", "program": "dft", "known_error": "On compounds with a large volume per atom in our tests, it missed measured formation enthalpies by 0.06 eV per atom and volumes by 1.7% on average. Its competing phases and elements may have used any of our builds. Put on one zero, their energies agreed within 0.13 meV per atom in nine of ten, but about one magnetic run in fifty ended in another state."}, "notes": ["A learned potential took the relaxation's first steps, and DFT finished it. No distortion of lower symmetry was looked for, except any that an order of spins or orbitals brings, so the crystal may be unstable against one.", "The values with spin–orbit coupling rest on a further run, with no atom moved and the spins started along c. All the others leave it out.", "The hull is built from a list of measured and predicted phases of these elements, in the same method. Most of those were relaxed by a learned potential and then loosely by DFT, which in a few left the potential's cell as it was.", "In our tests the cohesive energies of 22 transition metals missed by 0.4 eV per atom on average, and a compound carries its elements' errors in proportion.", "The states at the Fermi level are averaged over about 0.1 eV.", "A label such as Y1 counts that element's sites, in the structure's order.", "The formation energy is relative to hcp Y (ferromagnetic in r²SCAN+rVV10, unlike the real metal; the moments lower that metal by about 40 meV per Y atom), fcc Pt, grey As and trigonal Te.", "Our list of phases has no other structure of this formula, so none was compared."], "caution": "Some of these results are doubtful; see the notes after them.", "structure": {"cell": {"a": 8.401, "c": 21.09}, "sites": [["Y", "6c", 0, 0, 0.2605], ["Y", "18h", 0.1628, 0.8372, 0.0724], ["Pt", "3a", 0, 0, 0], ["As", "9e", 0.5, 0, 0], ["Te", "3b", 0, 0, 0.5], ["Te", "9d", 0.5, 0, 0.5]], "relaxed_in": "r²SCAN+rVV10", "before_relaxation": {"source": "a calculated one from the Alexandria database", "space_group": "R-3m", "cell": {"a": 8.449, "c": 21.187}, "sites": [["Y", "6c", 0, 0, 0.2605], ["Y", "18h", 0.164, 0.836, 0.0725], ["Pt", "3a", 0, 0, 0], ["As", "9e", 0.5, 0, 0], ["Te", "3b", 0, 0, 0.5], ["Te", "9d", 0.5, 0, 0.5]]}}, "values": {"formation_energy_eV_per_atom": -1.669, "energy_above_hull_meV_per_atom": 41, "cohesive_energy_eV_per_atom": 5.42, "band_gap_eV": 0.0, "states_at_fermi_level_per_eV_per_atom": 0.39, "unenhanced_sommerfeld_coefficient_mJ_per_K2_per_mol_of_atoms": 0.93, "density_g_per_cm3": 6.34, "volume_Å3_per_atom": 26.86, "magnetic_order": "ferromagnetic", "kind_of_order_is_decided_in_this_method": false, "net_moment_μB_per_formula_unit": 1.56, "formation_energy_with_spin_orbit_eV_per_atom": -1.666, "band_gap_with_spin_orbit_eV": 0.0, "states_at_fermi_level_with_spin_orbit_per_eV_per_atom": 0.46, "dimensions_of_bonding": 3, "is_polar": false, "nearest_neighbours_Å": {"Y–Pt": 2.82, "Y–As": 2.87, "Y–Te": 3.11}, "neighbours": {"Y1": "3 As at 2.87 Å and 3 Te at 3.13 Å [YAs₃Te₃ octahedron, angles 84 to 94°]", "Y2": "1 Pt at 2.82 Å, 2 As at 2.89 Å and 3 Te (2 at 3.11 and 1 at 3.18 Å)", "Pt": "6 Y at 2.82 Å [octahedron, angles 87 to 93°]", "As": "6 Y (2 at 2.87 and 4 at 2.89 Å)", "Te1": "6 Y at 3.18 Å", "Te2": "6 Y (4 at 3.11 and 2 at 3.13 Å)"}, "shortest_distances_of_other_pairs_Å": {"Y–Y": 3.86}, "lowest_mixture_of_other_formulas": [{"formula": "Y2AsTe", "space_group": "P6_3/mmc", "share_of_atoms": 0.75, "formation_energy_eV_per_atom": -1.787, "structure_is_by_analogy": true}, {"formula": "Y6PtTe5", "space_group": "C2/m", "share_of_atoms": 0.15, "formation_energy_eV_per_atom": -1.583, "structure_is_from": "Alexandria"}, {"formula": "YPt", "space_group": "Pnma", "share_of_atoms": 0.1, "formation_energy_eV_per_atom": -1.322, "structure_is_from": "the Materials Project"}], "energy_above_that_mixture_meV_per_atom": 41}, "notes_on_the_results": {"notes": ["Through its 3 As and 3 Te, Y1 shares edges with 12 Y, and corners with 6 Y (Y–As/Te–Y 180°). Through its 2 As and 3 Te, Y2 shares edges with 8 Y, and corners with 9 Y (Y–As/Te–Y 82 to 180°). That count leaves out Pt.", "The magnetic order is undecided, since a rougher run with opposed spins, which are slight within the atomic spheres, ended near or below parallel spins and wasn't followed up. DFT often gives a metal weak moments that the real one lacks, so this one's may not be real."]}, "run_times": {"relaxation_and_ground_state": ["The learned potential PET-MAD, first guess at the structure, which DFT may not use (16 atoms): 12 s on 4 vCPUs (Intel Xeon).", "r²SCAN+rVV10 single point, 2 runs (16 atoms): 16 s (108 k-points, light settings) and 22 s (3×3×3 k-mesh, spin-polarised) on 4 vCPUs (AMD EPYC).", "r²SCAN+rVV10 single point, 11 runs: from 6 s (16 atoms, 98 k-points, spin-polarised, light settings) to 42 s (16 atoms, 8×8×8 k-mesh, spin-polarised) on 16 vCPUs (AMD EPYC), summing to 4.0 min.", "r²SCAN+rVV10 relaxation, 2 runs (16 atoms): 13 s (98 k-points, 4 steps) and 27 s (108 k-points, spin-polarised, 5 steps) on 16 vCPUs (AMD EPYC).", "r²SCAN+rVV10 single point with band energies (16 atoms, 8×8×8 k-mesh, bands at 65 k-points, spin-polarised): 75 s on 16 vCPUs (Intel Xeon).", "r²SCAN+rVV10 single point with density of states (16 atoms, 50 k-points, 400-point k-mesh for the density of states, spin-polarised): 27 s on 16 vCPUs (AMD EPYC).", "r²SCAN+rVV10+SOC single point with density of states (16 atoms, 50 k-points, 400-point k-mesh for the density of states): 52 s on 16 vCPUs (AMD EPYC).", "Together these used 2.0 vCPU-hours."]}}